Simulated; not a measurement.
{"what": "Modifying a surface, as before an etch: NH₂ replaced by Cl, on a rearranged form of amorphous Si₃N₄ with NH₂ and NH", "coverage": "1 exchange in the cell, which is 0.9 per nm²", "series": "The coverage changes, through 1, 2 and 3 in the cell.", "method": "Plane-wave PAW DFT in our DFT code, with a smooth cutoff centred on 570 eV, a Γ-centred 2×2 mesh, a dipole correction, and Gaussian smearing of 0.02 eV, extrapolated to zero. Slabs and gases were relaxed in r²SCAN+rVV10. RPBE, rev-vdW-DF2 and HSE06 are single points on the r²SCAN+rVV10 structures and lattice, and of those only rev-vdW-DF2 has dispersion. The cell keeps the untreated lattice, so a modified layer can be strained. Energies have no zero-point, thermal or spin–orbit terms, and none is a barrier. Each slab's energy had a search for lower electronic states, spin-polarised ones included (a lighter one in HSE06). Each gas is the lowest of a few shapes, in each functional's own lowest spin, which needn't be the measured ground state.", "starting_surface": "H₂₈N₄₆Si₃₁, over 116.4 Å². The slab was cut from a glass that learned NEP potentials quenched from the melt, and that r²SCAN+rVV10 relaxed to zero stress. Its lower part is held, and the cut bonds there are capped with H. The learned PET-MAD-S 1.6 annealed both the glass and the slab's top, and r²SCAN+rVV10 then chose among several forms. This is one patch of 1.2 nm² of one glass, whose sites differ from each other and from other patches'. Its top has tetrahedra that share an edge, which may be unusually reactive. All that, and any count in its name, describes the surface as it was first made. A further search with nothing added, on learned potentials and then in DFT, found a rearranged form, which is the start here. Its energy against the first, in eV a cell, is -2.94 in r²SCAN+rVV10, -3.68 in RPBE and -2.88 in rev-vdW-DF2. Back bonds broken: 8 Si–N. New ones: 6 Si–N. It has 4 more NH and 2 fewer NH₂. Pairs of tetrahedra that share an edge, which may be unusually reactive: 7, against 5 at first. Atoms other than H, N, O, S and halogens that lie over 1.2 Å from the first places that they best match: 5 Si (up to 2.5 Å; 2 lifted, by up to 2.4). Its top, from which heights count, lies 0.6 Å above the first form's. A real surface needn't have this form.", "search": "Basin hopping with short anneals, on the learned potentials PET-MAD-XS and PET-MAD-S (1.6), which have no spin, tried 4,100 structures, with the added atoms on the surface, in its bonds and beneath it. The lowest from a search that began on the surface as it was first made was a start and a candidate too. The lowest structures with other added elements were also tried here, first on a learned potential. The surface's own atoms could move, but none was added or lost beyond the exchange, which fixes only the net composition. A structure didn't count if a molecule had come off (but for a hydride that hydrogen bonds hold), if two like added atoms had bonded, if one lay among the held atoms, or if it stood over 6 Å above the starting top. DFT calculated 6 of them and relaxed 5, with PET-MAD-S choosing the optimiser's steps. The lowest in this cell needn't be the real surface's form, nor one that it can reach.", "known_errors": "This surface's values haven't been checked against measurements. On elemental metals, r²SCAN+rVV10 overbound 14 measured adatoms by a mean 12% of their bonds (0.41 eV), and RPBE erred by 5%. Against nine measured enthalpies of reactions among main-group gases, the bare electronic energies were off by a mean 2% (0.16 eV) in r²SCAN+rVV10, 8% in RPBE, 5% in rev-vdW-DF2 and 2% in HSE06. Against four of tungsten's fluorides, which also lack spin–orbit coupling, r²SCAN+rVV10 overbound by a mean 7% (0.9 eV). Removal energies haven't been checked against measurements, and aren't etch rates. They can jump by several eV between coverages, with how well the hole heals. Of about 1,600 whose remaining atoms another calculation also reached, a fifth were over 10% lower with the rest in its lowest known form. RPBE's removal energies can be far below the others'. In one test each on Si, TiN and HfO₂, relaxing the slabs in RPBE at its own volume raised them by 1, 5 and 19% (up to 0.65 eV), which closed under a fifth of that difference. A second search, twice as hard and from another seed, ended over 0.05 eV a cell above or below the first in 3 of 78 plain overlayers, and in 33 of 76 rebuilt layers. Those 33 differed by a median 3% of the mean reaction energy (0.04 eV), and four by over 10%. On the same structures and one k-point, VASP differed from our DFT code by a mean 0.7% in both 173 reaction energies (0.01 eV) and 100 removal energies (0.03 eV).", "lowest_structure_in_r²SCAN+rVV10": "The added atoms lie on the surface, and break none of its back bonds.", "reaction_energies_eV (negative is downhill)": [{"reaction": "NH₂(surface) + HCl(g) → Cl(surface) + NH₃(g)", "mean_from_the_starting_surface": {"r²SCAN+rVV10": -0.58, "RPBE": -0.65, "rev-vdW-DF2": -0.56, "HSE06": -0.6}, "methods_on_its_sign": "they agree"}, {"reaction": "NH₂(surface) + 1/2 Cl₂(g) → Cl(surface) + 1/2 N₂(g) + H₂(g)", "mean_from_the_starting_surface": {"r²SCAN+rVV10": -0.54, "RPBE": -0.75, "rev-vdW-DF2": -0.58, "HSE06": -0.47}, "methods_on_its_sign": "they agree"}], "the_modified_layer": {"about": "All in r²SCAN+rVV10, as means over each group. For the surface's own atoms, two numbers are the values before and after the modification. Bonds are judged by distance. A back bond joins two of the starting surface's atoms, other than H and terminal groups, and counts as broken once it's 25% longer or another atom has gone into it. ICOHP (more negative for a stronger covalent bond, and not a bond energy) and the bond order ICOBI come from our DFT code's own, still provisional projection, and compare only between bonds of the same elements. Bader's charges are left out where their basins are in doubt. Löwdin's depend on the projection, and show only trends.", "added_atoms": [{"atoms": "1 Cl, bonded to 1 Si", "height_over_those_Å": 1.05, "Bader_charge_e": -0.81, "Löwdin_charge_e": -0.31, "Cl–Si": {"length_Å": 2.098, "ICOHP_eV": -6.91, "ICOBI": 0.78}}], "lowest_and_highest_added_atom_over_the_starting_top_Å": [-0.82, -0.82], "mean_distance_to_the_nearest_like_added_atom_Å": {"Cl": 10.73}, "the_surface's_atoms": [{"atoms": "1 Si, bonded to 1 Cl of the added atoms", "rise_Å": 0.03, "Bader_charge_e": [3.19, 3.15], "change_of_Löwdin_charge_e": -0.08, "back_bonds_an_atom": {"before": 3.0, "kept": 3.0}, "kept_back_bonds": {"to": "N", "length_Å": [1.744, 1.725], "ICOHP_eV": [-7.82, -7.99], "ICOBI": [0.793, 0.832]}}], "broken_back_bonds_in_the_cell": 0}, "levels_eV": {"about": "The edges are the highest filled and lowest empty levels on the mesh, from the vacuum over the top face. The whole slab's are often states of its untreated back, so the upper half's take only levels with a third or more of their weight above about the starting slab's middle, and can jump by 1 eV or more as a level crosses that share. They are a thin slab's, which may be surface states, and aren't the bulk's ionisation energy or electron affinity.", "edges": {"r²SCAN+rVV10": {"before": {"whole_slab": [-4.54, -0.8], "upper_half": [-4.82, -0.8]}, "after": {"whole_slab": [-4.78, -0.97], "upper_half": [-4.79, -0.97]}}, "HSE06": {"before": {"whole_slab": [-5.15, -0.81], "upper_half": [-5.43, -0.81]}, "after": {"whole_slab": [-5.39, -0.94], "upper_half": [-5.4, -0.94]}}}, "rise_of_the_vacuum_level_over_the_held_atoms'_potential": {"r²SCAN+rVV10": 0.26, "RPBE": 0.26, "rev-vdW-DF2": 0.25, "HSE06": 0.26}}, "other_structures": {"others_that_r²SCAN+rVV10_relaxed_to_within_0.01_to_0.2_eV_a_cell": 2, "some_with_other_sites_or_bonds (which needn't be the next lowest)": [{"r²SCAN+rVV10_energy_above_this_one_eV_a_cell": 1.07, "added_atoms": "1 Cl bonded to 1 Si. Broken bonds of the surface's own: 1. New ones: 1."}]}, "structure": {"about": "Relaxed in r²SCAN+rVV10, in Cartesian Å, and without its 69 deepest atoms.", "cell": [[10.728, 0.0, 0.0], [0.593, 10.854, 0.0], [0.0, 0.0, 29.0]], "added": ["Cl 0.82 1.80 11.31"], "others": ["H 8.08 0.01 12.12", "H 9.79 9.85 11.42", "N 8.84 10.19 11.40", "H 6.03 9.94 11.28", "H 4.57 2.41 11.18", "H 1.89 4.99 10.99", "N 3.84 1.84 10.77", "H 9.08 2.89 10.59", "H 2.90 10.48 10.54", "N 6.28 10.43 10.43", "N 2.18 4.37 10.25", "Si 2.41 2.67 10.25", "H 7.68 3.65 10.13", "H 5.70 8.26 9.99", "Si 7.98 10.21 9.93", "N 8.53 3.21 9.80", "Si 4.33 0.47 9.78", "N 3.41 10.49 9.67", "H 8.75 5.63 9.46", "N 5.97 7.86 9.11", "N 8.71 8.89 8.97", "H 10.11 4.19 8.95", "N 7.45 0.65 8.88", "N 8.58 6.13 8.59", "Si 7.64 7.58 8.57", "Si 1.68 4.38 8.57", "N 2.20 2.66 8.54", "Si 8.35 2.05 8.54", "Si 2.52 9.81 8.34", "N 10.75 4.64 8.30", "N 0.81 10.08 8.29", "N 4.71 1.05 8.19", "N 3.07 8.12 8.16"]}, "run_times": ["r²SCAN+rVV10 relaxation of the starting surface in our DFT code, with other functionals' single points, 2 runs (105 atoms): 274 to 1,083 s each on 16 vCPUs (AMD EPYC).", "r²SCAN+rVV10 relaxations of a gas in our DFT code, with other functionals' single points, 5 runs (2 to 4 atoms): 29 to 291 s each on 8 vCPUs (AMD EPYC).", "relaxations with the treatment undone, on the learned potential PET-MAD-S (1.6): 749 s on 16 vCPUs (AMD EPYC 9755).", "HSE06 single points in our DFT code, from r²SCAN+rVV10's states, 2 runs (103 to 105 atoms): 25 to 28 s each on one H100.", "basin hopping on the learned potentials PET-MAD-XS and PET-MAD-S (1.6), 2 runs (103 atoms): 995 to 1,206 s each on 16 vCPUs (Intel Xeon).", "r²SCAN+rVV10 relaxations of a coverage's candidates in our DFT code, with other functionals' single points, 2 runs (103 atoms): 429 to 814 s each on 16 vCPUs (AMD EPYC 9755).", "relaxations with a learned potential, and not DFT, 4 runs (103 atoms): 1 s each on one shared H100.", "a look for atoms to remove, on the learned potential PET-MAD-S (1.6): 1 s on 16 vCPUs (Intel Xeon 6975P-C)."]}